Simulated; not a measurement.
{"formula": "LiMnBO3", "space_group": "P-6", "property": "relaxed structure and formation energy", "method": {"name": "r²SCAN+U (U = 1.7 eV on Mn)", "program": "dft", "known_error": "On oxides and halides with a U in our tests, it missed measured formation enthalpies by 0.03 eV per atom and volumes by 1% on average. Its competing phases and elements may have used any of our builds. Put on one zero, their energies agreed within 0.13 meV per atom in nine of ten, but about one magnetic run in fifty ended in another state."}, "notes": ["A learned potential took the relaxation's first steps, and DFT finished it. No distortion of lower symmetry was looked for, except any that an order of spins or orbitals brings, so the crystal may be unstable against one.", "The hull is built from a list of measured and predicted phases of these elements, in the same method. Most of those were relaxed by a learned potential and then loosely by DFT, which in a few left the potential's cell as it was.", "The energies of the metals with a U, and of O₂, F₂ and Cl₂, each have a shift that is fitted to measured formation enthalpies.", "A label such as B1 counts that element's sites, in the structure's order.", "The formation energy is relative to bcc Li, Mn's fitted energy, α-rhombohedral B and O₂'s fitted energy.", "Its gap is called direct or indirect in the zone of the magnetic cell, which is twice as large as the crystal's primitive cell and folds its bands.", "In our tests on oxides of divalent Mn or Ni, the gap in r²SCAN with a U was mostly too narrow, by up to 1.8 eV.", "r²SCAN+U can choose the wrong magnetic order, or give one to a crystal that really has none."], "values": {"formation_energy_eV_per_atom": -2.438, "energy_above_hull_meV_per_atom": 0, "band_gap_eV": 3.21, "gap_is_direct": true, "least_direct_gap_eV": 3.21, "density_g_per_cm3": 3.32, "volume_Å3_per_atom": 10.06, "magnetic_order": "antiferromagnetic", "kind_of_order_is_decided_in_this_method": true, "net_moment_μB_per_formula_unit": 0.0, "dimensions_of_bonding": 3, "is_polar": false, "nearest_neighbours_Å": {"B–O": 1.38, "Li–O": 1.93, "Mn–O": 2.08}, "neighbours": {"Li": "4 O (1 at 1.93, 1 at 1.96 and 2 at 1.97 Å) [LiO₄ tetrahedron, angles 103 to 114°]", "Mn": "5 O (1 at 2.08, 2 at 2.16 and 2 at 2.17 Å) [MnO₅ square pyramid]", "B1, B2 and B3": "3 O at 1.38 Å", "O1 and O2": "1 B at 1.38 Å, 1 Li at 1.93 to 1.96 Å and 2 Mn at 2.16 to 2.17 Å", "O3": "1 B at 1.38 Å, 2 Li at 1.97 Å and 1 Mn at 2.08 Å"}, "shortest_distances_of_other_pairs_Å": {"Li–Mn": 3.11, "Li–Li": 3.13, "Mn–Mn": 3.13}, "lowest_mixture_of_other_formulas": [{"formula": "LiBO2", "space_group": "I-42d", "share_of_atoms": 0.667, "formation_energy_eV_per_atom": -2.636, "structure_is_from": "the Materials Project"}, {"formula": "MnO", "space_group": "Fm-3m", "share_of_atoms": 0.333, "formation_energy_eV_per_atom": -1.97, "structure_is_from": "the Materials Project"}], "energy_above_that_mixture_meV_per_atom": -23}, "measured": ["Measured at an unlisted temperature: a = 8.172 Å and c = 3.147 Å (Legagneur, Solid State Ionics, 2001; COD 1511217). The relaxed volume is 0.5% smaller. In the measured cell, the relaxed fractional coordinates put every atom within 0.03 Å of its measured place.", "The measured magnetic order is antiferromagnetic, in a chiral pattern with a √3a, 2c magnetic cell, by neutron diffraction, at low temperature (Li et al., Physical Review B, 2002).", "The measured Néel temperature is 28.5 K, by neutron diffraction (Li et al., Physical Review B, 2002).", "A real order can be non-collinear, or repeat over a longer distance than any of the few arrangements that are calculated.", "Measured: volume 10.11 Å³/atom (diffraction)."], "structure": {"cell": {"a": 8.17, "c": 3.132}, "sites": [["Li", "3j", 0.3666, 0.049, 0], ["Mn", "3k", 0.0369, 0.6927, 0.5], ["B", "1a", 0, 0, 0], ["B", "1c", "1/3", "2/3", 0], ["B", "1f", "2/3", "1/3", 0.5], ["O", "3j", 0.0894, 0.8949, 0], ["O", "3j", 0.1388, 0.5833, 0], ["O", "3k", 0.4724, 0.2165, 0.5]], "relaxed_in": "r²SCAN+U (U = 1.7 eV on Mn)", "before_relaxation": {"source": "a measured one from the Crystallography Open Database", "space_group": "P-6", "cell": {"a": 8.172, "c": 3.147}, "sites": [["Li", "3j", 0.3637, 0.0493, 0], ["Mn", "3k", 0.0374, 0.6922, 0.5], ["B", "1a", 0, 0, 0], ["B", "1c", "1/3", "2/3", 0], ["B", "1f", "2/3", "1/3", 0.5], ["O", "3j", 0.0859, 0.8914, 0], ["O", "3j", 0.1389, 0.5828, 0], ["O", "3k", 0.4725, 0.2171, 0.5]]}}, "notes_on_the_results": {"notes": ["Through its 4 O, Li shares corners with 2 Li (Li–O–Li 105°), 6 Mn and 4 B. Through its 5 O, Mn shares edges with 2 Mn, and corners with 6 Li and 5 B. Through their 3 O, B1 and B2 each share corners with 3 Li and 6 Mn. Through its 3 O, B3 shares corners with 6 Li and 3 Mn.", "Another structure of this formula, one from the Materials Project in space group Cc, lies 4 meV per atom above the crystal, which counts as a tie, and has nearly the same volume.", "The relaxed crystal is itself among the listed phases, one from the Materials Project, and the Materials Project or the COD lists a sample in its space group.", "Occupations of the d shells' natural orbitals, out of 1 for each spin, with U = 1.7 eV on Mn: Mn, majority 1.00 × 3, 0.99 × 2 and minority 0.09, 0.07, 0.04, 0.03, 0.02."]}, "run_times": {"relaxation_and_ground_state": ["r²SCAN+U single point, 16 runs (spin-polarised): from 8 s (18 atoms, 72 k-points, light settings) to 2.5 min (36 atoms, 216 k-points) on 4 vCPUs, summing to 12 min.", "r²SCAN+U relaxation (18 atoms, 63 k-points, spin-polarised, 6 steps): 41 s on 4 vCPUs (Intel Xeon Platinum 8488C).", "r²SCAN+U relaxation (36 atoms, 216 k-points, spin-polarised, 5 steps): 7 s on one H100 GPU.", "r²SCAN+U single point with band energies, 2 runs (36 atoms, 216 k-points, spin-polarised): 65 s (bands at 16 k-points) and 1.7 min (bands at 74 k-points) on 16 vCPUs (Intel Xeon).", "Together these used 96 vCPU-minutes and 7 s of an H100."]}}